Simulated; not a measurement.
{"formula": "CaAg2O4", "space_group": "I4_1/a", "property": "point defect", "of": {"defect": "interstitial Ag"}, "method": {"name": "r²SCAN supercell at one k-point, searched from several starting structures in PBEsol, relaxed in VASP, given its energies by single points in our DFT code, corrected for its size, and set against HSE06's band edges", "program": "VASP 6.6.1 for the supercells' structures, with our DFT code for their energies, our DFT code for the band edges and the permittivity, and pydefect 0.10.1 for the correction", "known_error": "This sort of defect wasn't checked systematically, but donors' levels deeper than 0.1 eV were 0.4 eV from measured ones on average, and anion vacancies' 0.6 eV; formation energies were 0.5 eV off for Schottky and Frenkel pairs, nearly all in halides, and a like calculation of neutral oxygen vacancies was 0.8 eV off. All those tests but the oxygen vacancies' had VASP's energies for the supercells, and not our DFT code's. The cells weren't relaxed again in our DFT code, which would usually change the energies only slightly. A capture's relaxation and emission peak are more sensitive to that."}, "notes": ["Charges from +3 to −1 were calculated, in a supercell of 70 atoms whose images lie 10.1 Å apart. There, at one mean-value k-point, away from Γ, VASP relaxed 19 defect structures with PBEsol, and then, with r²SCAN, the best at each charge that the defect held. A relaxation stops, often at its first step in the second functional, once it is predicted to gain under 4 meV more in the first or 8 meV in the second, and that gain is counted. One that runs out of steps may have up to 50 meV left. The size correction (after Kumagai and Oba) uses a static permittivity of 10.5 to 13.5 by axis.", "Where Ag has a partly filled d or f shell, its levels are less sure, since r²SCAN misplaces such a shell.", "The remaining notes are on the crystal's structure and ground state.", "In our tests on oxides and fluorides of Cu or Ag that is beyond divalent, the gap in r²SCAN was typically 45 to 65% narrower than HSE06's, which may itself be too wide."], "caution": "Some of these results are doubtful; see the notes after them.", "values": {"host_band_gap_eV": 2.48, "stable_charges": [3, 2, 1, 0], "further_charges_may_be_stable": true, "transition_levels": [{"charges": "+3/+2", "above_valence_band_eV": 0.56, "below_conduction_band_eV": 1.92}, {"charges": "+2/+1", "above_valence_band_eV": 1.3, "below_conduction_band_eV": 1.18}, {"charges": "+1/0", "above_valence_band_eV": null, "below_conduction_band_eV": null}], "formation_energy_with_fermi_level_at_valence_band_top_eV": {"+3": -0.45, "+2": 0.11, "+1": 1.42, "0": null}, "formation_energy_with_fermi_level_in_mid_gap_eV": 2.59, "growth_for_these_energies": {"chemical_potentials_from_elements_at_0_K_eV": {"Ag": -0.04}, "in_equilibrium_with": ["solid CaAgO₂ (structure by analogy)", "solid Ag₃O from the Materials Project"]}, "unpaired_electrons": {"+3": 0, "+2": 1, "+1": 0}, "capture_of_a_carrier": {"charge_before": 1, "captures": "hole", "zero_phonon_line_eV": 1.3, "relaxation_energy_eV": 0.27, "mean_phonon_energy_meV": 43, "huang_rhys_factor": null, "classical_barrier_to_nonradiative_capture_eV": null, "emission_peak_if_radiative_eV": 1.03, "emission_width_at_300_K_eV": 0.31}}, "structure": {"origin_choice": 2, "cell": {"a": 5.939, "c": 10.056}, "sites": [["Ag", "8c", 0, 0, 0], ["Ca", "4b", 0, 0.25, 0.625], ["O", "16f", 0.1488, 0.0456, 0.8233]], "relaxed_in": "r²SCAN", "starting_structure": "a calculated one from the Materials Project"}, "ground_state": {"method": "r²SCAN", "program": "our DFT code", "energy_above_hull_meV_per_atom": 0, "magnetic_order": "none"}, "notes_on_the_results": {"notes": ["Aligned by the mean electrostatic potential, HSE06's valence-band top lies 0.92 eV below r²SCAN's, and its conduction-band bottom 0.26 eV above r²SCAN's, whose gap is 1.30 eV with the supercell's settings. Unless it is said below, a deep level stays put while those edges move, so its depth changes by that edge's shift.", "The formation energies and levels are from single points in our DFT code with r²SCAN, at the same k-point, on the structures that VASP relaxed: the perfect cell's and the defect's at charges of +3, +2, +1, 0 and −1. The elements' energies are our DFT code's too, as the chemical potentials are. The structures, the spins, the orbitals that decide which states count, the band masses and the relaxation that follows a capture are VASP's. So are r²SCAN's own gap and band edges above.", "The level (+1/0) isn't settled: at a charge of 0, its electron might trap itself in so polar a crystal, and no distortion that would trap it was calculated. It isn't known whether the defect can turn negative.", "At a charge of +3, it has 4 O at 1.99 to 2.18 Å, and one Ca atom has moved 1.0 Å away from it. At a charge of +2, with one unpaired electron and 75% of the atoms' spin on one Ag and three O, it has 4 O at 2.03 to 2.31 Å, and one Ca atom has moved 0.9 Å away from it. At a charge of +1, it has 3 O at 2.04 to 2.22 Å, and one Ca atom has moved 0.8 Å away from it.", "By these energies the crystal can't form from O₂ at 1000 K and 1 bar (−1.10 eV for O), so the growth that needs the least of that gas is taken, whether or not it is the best. From its element at 0 K, whatever else that would form, it costs 0.04 eV less.", "At a charge of +1 the defect can capture a hole from the valence-band top, which frees 1.30 eV. The atoms then move, by 2.6 amu^½ Å in mass-weighted distance, and give 0.27 eV to phonons, so the emission peaks at 1.03 eV. Of that relaxation, 0.09 eV is the correction for the cell's size, mostly for the ions' polarisation beyond it. The motion and its forces are only those within the cell. By the forces that set off that motion, the phonons' mean energy is 43 meV. That makes the band 0.25 eV wide at half its height in the cold, and 0.31 eV at 300 K. The classical barrier to capture and the Huang–Rhys factor are too sensitive to the small forces that were left on the initial structure to be given. Any error in HSE06's gap passes into these energies. Stiff modes rule the phonons' mean energy, so a Huang–Rhys factor made from it would be a lower bound. This isn't the light of a transition within Ag's own d or f shells, which wasn't calculated. In our tests in GaN, this method's emission peaks were 0.15 to 0.9 eV too low.", "These further numbers aren't settled. By r²SCAN's own states, at +3, +2, +1, 0 and −1, (+1/0) lies 2.51 eV inside the conduction band. A level so far inside a band says little of the defect, since one of its two states is then far from the lowest at its charge.", "These numbers aren't settled, and are only for information. With the Fermi level at the valence-band top, the formation energy came out at 3.71 eV or less at a charge of 0. A bound isn't a run's energy, but that of the next charge with a weakly bound carrier added.", "With the Fermi level at the valence-band top, the formation energy is 8.66 eV at a charge of −1. By these runs that charge is never stable, and in a larger cell the defect may not keep it.", "With the Fermi level less than 0.15 eV above the valence-band top its energy is below zero, so it would form until it had pushed the Fermi level back.", "The size correction reaches 2.0 eV, so the energy at a charge of +3 is less sure. The level (+3/+2) lies inside r²SCAN's own valence band, and would leave the gap if it moved with that edge to HSE06's. No charge more positive than +3 was calculated, though it may reach one, so a level may be missing, and the formation energy too high. Each charge's spin was chosen at a k-point that splits degenerate levels, and in PBEsol unless another came close there, so a higher one may be the true one. Only its likeliest places were calculated, so a lower one may have been missed. Only the nearest neighbours are listed, so longer bonds may be left out. HSE06 often makes so wide a gap too narrow, by a few tenths of an eV or, in the widest, by over 2 eV, so levels may lie further from one edge or both than is given, and one just inside the true gap may be missed. The edges' error also passes into the formation energies of charged states, and of those with a shallow or localised carrier.", "The remaining notes are on the crystal's structure and ground state.", "Learned potentials relaxed some other structures of this formula and put them higher, and DFT didn't calculate them, so one may still be lower."]}, "run_times": {"this_property": ["Our DFT code, r²SCAN single point (14 atoms, 4×4×4 k-mesh): 6 s on 4 vCPUs (Intel Xeon Platinum 8488C).", "Our DFT code, HSE06 single point with band energies (14 atoms, 5×5×5 k-mesh, bands at 2 k-points): 89 s on 16 vCPUs (Intel Xeon).", "Our DFT code, r²SCAN single point with band energies (14 atoms, 5×5×5 k-mesh, bands at 4 k-points): 15 s on 4 vCPUs (Intel Xeon).", "Our DFT code, r²SCAN DFPT Γ-point phonons, permittivity and Born charges with their ground state (14 atoms, 128 k-points, further k-points of its own for the field's response): 41 s on 16 vCPUs (AMD EPYC).", "pydefect, finite-size charge corrections, 21 runs: 2 to 3 s each on 4 vCPUs, summing to 49 s.", "Our DFT code, r²SCAN single point, 6 runs (1 k-point): from 19 s (70 atoms) to 3.2 min (71 atoms, spin-polarised) on 4 vCPUs (Intel Xeon), summing to 12 min.", "Its runs, timed or not, include those on the perfect crystal, and any on an element, but not those behind its hull of competing phases."]}}